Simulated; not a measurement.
{"formula": "Ba6Ni7F26", "space_group": "Immm", "property": "band gap and magnetic moments under pressure", "method": {"name": "r²SCAN+U (U = 2.4 eV on Ni), from cells of slightly less and more volume with the shape and atoms relaxed, at 0 K", "program": "dft", "known_error": "In our tests of r²SCAN on nine mostly stiff crystals without moments, the gap's dE/d ln V was on average 1.0 eV from the measured one and its dE/dP 7 meV per GPa, though a soft crystal's error per GPa can be many times that, and those tests say nothing of a magnet's slopes."}, "notes": ["The remaining notes are on the crystal's structure and ground state.", "In our tests on five chlorides and bromides, the gap in r²SCAN with a U was up to 1.5 eV too narrow. We have tested no fluoride, whose gap may be several eV too narrow.", "r²SCAN+U can choose the wrong magnetic order, or give one to a crystal that really has none."], "caution": "Some of these results are doubtful; see the notes after them.", "values": {"gap_slope_with_pressure_meV_per_GPa": -23.8, "gap_slope_with_log_volume_eV": 1.8, "least_direct_gap_slope_with_log_volume_eV": 1.84, "log_moment_slope_with_log_volume": 0.01, "hydrostatic_bulk_modulus_GPa": 75.6}, "structure": {"cell": {"a": 5.867, "b": 12.201, "c": 15.056}, "sites": [["Ba", "4i", 0, 0, 0.1463], ["Ba", "8l", 0, 0.2387, 0.3517], ["Ni", "2b", 0, 0.5, 0.5], ["Ni", "4f", 0.2525, 0.5, 0], ["Ni", "4g", 0, 0.2322, 0], ["Ni", "4j", 0.5, 0, 0.274], ["F", "4i", 0, 0, 0.4091], ["F", "4j", 0.5, 0, 0.1317], ["F", "4j", 0.5, 0, 0.4089], ["F", "8l", 0, 0.2204, 0.1289], ["F", "8n", 0.2507, 0.1121, 0], ["F", "8n", 0.2623, 0.3356, 0], ["F", "16o", 0.2351, 0.385, 0.2429]], "relaxed_in": "r²SCAN+U (U = 2.4 eV on Ni)", "starting_structure": "a guess, made by putting other elements into another crystal's structure, and relaxing or resizing it with learned potentials"}, "ground_state": {"method": "r²SCAN+U", "program": "dft", "energy_above_hull_meV_per_atom": 0, "band_gap_eV": 4.62, "magnetic_order": "ferrimagnetic"}, "notes_on_the_results": {"notes": ["With 2% less and more volume (steps of 0.02 in ln V), and the shape and atoms relaxed, in the same magnetic order, the pressure changes by +1.59 and −1.44 GPa, which is a bulk modulus of 75.6 GPa. Each 1% of volume changes a by 0.22%, b by 0.29% and c by 0.49%.", "The r²SCAN+U gap changes by −37 meV when squeezed and by +35 meV when stretched, so dE/d ln V is 1.80 eV and dE/dP is −23.8 meV per GPa.", "The least direct gap changes by −38 meV when squeezed and by +36 meV when stretched, so its dE/d ln V is 1.84 eV and its dE/dP is −24.3 meV per GPa.", "The integral of the spin density's size, which is 0.36 μB per atom, changes by −0.03% when squeezed and by +0.03% when stretched, so d ln m/d ln V is 0.01. The net moment doesn't change.", "Its elastic constants didn't settle whether the structure is mechanically stable, and these results are for it with its symmetry kept."]}, "run_times": {"this_property": ["r²SCAN+U relaxation in a fixed cell, 6 runs (39 atoms, 81 k-points, spin-polarised): from 49 s to 2.7 min (both of those: 4 steps) on 16 vCPUs, summing to 12 min.", "r²SCAN+U single point with band energies, 3 runs (39 atoms, 81 k-points, spin-polarised): from 43 s (bands at 44 k-points) to 1.8 min (bands at 43 k-points) on 16 vCPUs, summing to 3.9 min.", "Together these used 4.1 vCPU-hours."]}}